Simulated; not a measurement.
{"material": "amorphous Ge₃₈In₁₉Se₄₃", "nominal_atomic_percent": {"Ge": 38.0, "In": 19.0, "Se": 43.0}, "how_its_cells_were_made": "A learned potential (a NEP) cooled 6 melts of about 100 atoms (starting temperature 1200 K) at 0.7 K/ps, under 0.3 GPa, and another, PET-MAD, annealed them. VASP, in r²SCAN+rVV10 without spin, then relaxed each glass's atoms and volume at 0 K. The melts were cooled under a load, which was chosen to bring six trial glasses near their measured densities. So fast a quench leaves more disorder than a real glass has, and the composition may really crystallise or unmix.", "cell": "Number 5 of 6. One cell's values scatter about the glass's.", "atoms_in_the_cell": {"Ge": 37, "In": 18, "Se": 42}, "structure": {"method": "A learned potential's quench, last relaxed in r²SCAN+rVV10 by our DFT code.", "cubic_cell_side_angstrom": 13.648, "positions_angstrom": {"Ge": [[3.72, 3.25, 8.24], [2.8, 10.67, 5.32], [3.07, 12.23, 10.48], [2.53, 9.7, 11.16], [11.7, 2.22, 3.2], [0.83, 9.28, 4.51], [8.28, 10.83, 9.57], [6.8, 12.58, 8.73], [9.18, 6.0, 7.31], [13.01, 5.81, 8.81], [0.27, 8.73, 11.55], [7.84, 13.46, 6.69], [12.44, 10.09, 5.73], [11.69, 9.71, 8.07], [8.26, 9.98, 5.38], [0.73, 4.85, 10.63], [13.09, 5.25, 6.42], [7.89, 4.47, 12.23], [12.23, 0.32, 13.65], [4.47, 6.05, 0.37], [4.85, 1.49, 4.53], [5.74, 10.15, 12.66], [4.05, 3.73, 1.59], [11.74, 6.07, 0.56], [11.97, 3.11, 5.76], [10.26, 11.5, 10.88], [6.95, 9.15, 10.71], [5.49, 2.94, 6.5], [3.24, 12.8, 6.82], [0.69, 4.15, 1.47], [2.99, 5.24, 9.59], [13.34, 8.22, 9.18], [7.85, 2.27, 6.95], [10.23, 6.86, 3.8], [9.59, 3.84, 6.09], [0.18, 6.44, 12.56], [2.28, 11.39, 1.19]], "In": [[0.98, 6.61, 4.77], [3.69, 6.68, 5.15], [7.4, 5.69, 9.64], [8.66, 7.99, 0.28], [6.8, 5.49, 3.52], [3.34, 7.9, 9.41], [5.27, 13.6, 1.27], [12.1, 10.4, 12.61], [12.14, 12.24, 3.09], [10.19, 2.14, 0.74], [1.96, 0.96, 4.54], [0.82, 1.31, 8.86], [4.43, 2.58, 11.92], [6.04, 9.69, 3.56], [8.37, 13.64, 1.87], [10.79, 2.69, 10.07], [10.54, 13.17, 6.61], [7.38, 0.51, 10.78]], "Se": [[7.66, 5.66, 0.86], [4.83, 7.16, 2.74], [11.27, 6.92, 6.12], [10.75, 5.33, 9.35], [10.78, 12.08, 0.85], [4.68, 5.07, 11.3], [1.34, 12.44, 8.4], [3.09, 1.86, 0.33], [9.94, 0.19, 11.49], [3.74, 1.34, 9.76], [1.71, 2.88, 6.94], [6.03, 2.89, 2.78], [3.79, 11.46, 3.17], [11.72, 11.94, 8.97], [3.58, 9.27, 13.37], [9.31, 9.27, 8.0], [5.93, 8.04, 8.86], [4.67, 11.48, 8.54], [10.3, 3.92, 12.42], [0.05, 12.59, 12.35], [5.82, 5.29, 6.08], [7.3, 10.17, 0.8], [10.15, 0.48, 3.98], [13.61, 2.56, 11.04], [12.96, 12.47, 5.63], [4.53, 9.11, 5.98], [8.07, 7.51, 5.05], [2.37, 3.79, 3.33], [6.86, 2.09, 12.86], [11.14, 8.5, 0.83], [0.34, 10.19, 2.26], [1.49, 8.73, 7.67], [5.32, 12.43, 12.21], [8.12, 2.64, 9.3], [12.91, 5.71, 2.83], [1.89, 6.28, 0.64], [13.58, 0.71, 2.26], [11.85, 1.64, 7.8], [6.44, 13.22, 4.77], [9.28, 4.38, 3.77], [8.78, 7.78, 11.35], [10.56, 10.06, 4.2]]}}, "density": {"method": "The volume that VASP's r²SCAN+rVV10 gave after the learned potential's quench.", "known_error": "It was about 4% under the measured density in 32 chalcogenide glasses and films.", "g_per_cm3": 5.27}, "thermal_conductivity": {"method": "Calculated by the harmonic theory of Allen and Feldman, in r²SCAN+rVV10 without spin, by our plane-wave PAW DFT code. That relaxed the cell's atoms again at its volume, to 0.003 eV/Å, and found its force constants by perturbation theory, at 300 eV and Γ. They were interpolated to 4×4×4 wavevectors. The long-ranged forces of the Born charges are left out in this cell, and the levels there are smeared by 0.05 eV. A mode's diffusivity sums its couplings to the others by the heat flux, and we gave that sum's delta function a Gaussian's standard deviation of 0.41 meV, which is four spacings of the lower half of the modes. The modes have Bose–Einstein statistics, and the structure is frozen at every temperature. Anharmonicity, the long free paths of sound waves, any electrons' heat and a film's interfaces are left out.", "known_error": "It usually reads low, and it failed its check on changes. For about 35 chalcogenide glasses and films at room temperature, it gave a median of about 0.75 of the measured value, and 0.6 to 1.15 for eight in ten. Most bulk selenides read about 0.7, as did Ge₂Sb₂Te₅, the best-measured film, while one laboratory's films and two Te-rich glasses mostly read high. It followed the changes among bulk Ge–Ga–Se glasses, but among like tellurides it did worse than assuming none. Other temperatures are unchecked, and many such glasses soften or crystallise below 600 K.", "at_300_k_w_per_m_k": 0.218, "along_x_y_and_z_at_300_k_w_per_m_k": [0.235, 0.204, 0.215], "by_temperature_w_per_m_k": {"100 K": 0.192, "150 K": 0.207, "200 K": 0.213, "250 K": 0.216, "300 K": 0.218, "400 K": 0.219, "500 K": 0.22, "600 K": 0.221}, "notes_on_the_results": {"cautions": ["Its response to a field was very uneven, or off by over 10% by the program's estimate, so it was run again without the field."]}}, "run_times": ["r²SCAN+rVV10 relaxation, perturbation theory with a field and Allen–Feldman sums in our DFT code (97 atoms): 796 s on 16 vCPUs (AMD EPYC).", "r²SCAN+rVV10 relaxation, perturbation theory and Allen–Feldman sums in our DFT code (97 atoms): 678 s on 16 vCPUs (AMD EPYC)."]}